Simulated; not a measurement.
{"formula": "Sr2Pt4InAl3", "space_group": "P-4m2", "property": "electric field gradients and quadrupole couplings", "method": {"name": "r²SCAN", "program": "dft", "known_error": "These runs use's own PAW data, which differ from the ground state's."}, "notes": ["The gradients are for atoms at rest. Vzz is the tensor's principal value of largest size. A coupling is the size of eQVzz/h, for the isotope's tabulated quadrupole moment Q (Stone, IAEA, INDC(NDS)-0833, 2021). A site's number counts its element's sites in the structure's order.", "Spin–orbit coupling is left out, which can move the gradients at and beside Pt and In. In our tests it moved some heavy elements' by next to nothing, and Bi's in Bi₂Se₃ by over half.", "At Sr, In, Al1 and Al2, a coarser mesh of k-points may change the gradient by up to a quarter, or by 0.04 × 10²¹ V/m² where it is small."], "structure": {"cell": {"a": 4.482, "c": 10.235}, "sites": [["Sr", "2g", 0, 0.5, 0.2391], ["Pt", "1a", 0, 0, 0], ["Pt", "1b", 0.5, 0.5, 0], ["Pt", "2g", 0, 0.5, 0.6415], ["In", "1c", 0.5, 0.5, 0.5], ["Al", "1d", 0, 0, 0.5], ["Al", "2g", 0, 0.5, 0.8859]], "relaxed_in": "r²SCAN", "starting_structure": "a calculated one from the Alexandria database"}, "values": {"sites": {"Sr": {"Vzz_1e21_V_per_m2": 2.38, "asymmetry": 0.21, "isotope": "87Sr", "quadrupole_coupling_size_MHz": 17.6, "highest_NQR_line_MHz": 2.92}, "Pt1": {"Vzz_1e21_V_per_m2": 23.2, "asymmetry": 0.0, "Vzz_axis": "along c"}, "Pt2": {"Vzz_1e21_V_per_m2": 22.9, "asymmetry": 0.0, "Vzz_axis": "along c"}, "Pt3": {"Vzz_1e21_V_per_m2": -7.18, "asymmetry": 0.01, "Vzz_axis": "along c (towards a neighbouring Al)"}, "In": {"Vzz_1e21_V_per_m2": 1.36, "asymmetry": 0.0, "isotope": "115In", "quadrupole_coupling_size_MHz": 25.3, "highest_NQR_line_MHz": 4.22}, "Al1": {"Vzz_1e21_V_per_m2": -0.21, "asymmetry": 0.0, "isotope": "27Al", "quadrupole_coupling_size_MHz": 0.736, "highest_NQR_line_MHz": 0.221}, "Al2": {"Vzz_1e21_V_per_m2": -1.17, "asymmetry": 0.0, "isotope": "27Al", "quadrupole_coupling_size_MHz": 4.16, "highest_NQR_line_MHz": 1.25}}}, "ground_state": {"method": "r²SCAN", "program": "dft", "energy_above_hull_meV_per_atom": 33, "magnetic_order": "none"}, "notes_on_the_results": {"notes": ["By Löwdin's projections in the DFT code, Pt1's d orbitals hold 9.11 electrons, and dxy + dx²−y² − (dxz + dyz)/2 − dz² is −0.09, with z along the axis of Vzz; Pt2's d orbitals hold 9.12 electrons, and dxy + dx²−y² − (dxz + dyz)/2 − dz² is −0.09, with z along the axis of Vzz; Pt3's d orbitals hold 9.10 electrons, and dxy + dx²−y² − (dxz + dyz)/2 − dz² is +0.04, with z along the axis of Vzz. These counts move charge from anions to cations, so they compare only between sites with like neighbours, and to about 0.03 electron. A positive imbalance makes Vzz more positive, but uneven p orbitals, which aren't counted, often outweigh it.", "The gradient at Pt1, Pt2 and Pt3 is what is left of large parts that cancel.", "We haven't compared a gradient at Pt1, Pt2 and Pt3 with measurement, so the known error doesn't cover it."]}, "run_times": {"this_property": ["r²SCAN single point with electric field gradients (10 atoms, 1,960 k-points): 1.9 min on 4 vCPUs (Intel Xeon).", "r²SCAN single point with electric field gradients on a coarser k-mesh as a check (10 atoms, 968 k-points): 2.1 min on 4 vCPUs (Intel Xeon).", "r²SCAN single point (10 atoms, 432 k-points): 32 s on 4 vCPUs (AMD EPYC).", "Together these used 18 vCPU-minutes."]}}